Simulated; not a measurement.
{"formula": "Rb4CuAgAs2", "space_group": "C2/m", "property": "band gap", "method": {"name": "HSE06, without phonons or spin–orbit coupling, but for the values that name the coupling", "program": "dft", "known_error": "In our tests on 80 compounds of Cu or Ag, HSE06 missed the measured gap by 0.35 eV on average, and was usually too narrow."}, "values": {"band_gap_eV": 1.8, "gap_type": "direct", "valence_top_at": "Γ", "conduction_bottom_at": "Γ", "least_direct_gap_eV": 1.8, "band_gap_with_spin_orbit_eV": 1.78}, "structure": {"cell": {"a": 7.852, "b": 10.428, "c": 6.079, "beta": 91.76}, "sites": [["Rb", "8j", 0.144, 0.3305, 0.251], ["Cu", "2a", 0, 0, 0], ["Ag", "2c", 0, 0, 0.5], ["As", "4i", 0.2406, 0, 0.2333]], "relaxed_in": "r²SCAN+rVV10", "starting_structure": "a calculated one from the Open Quantum Materials Database"}, "ground_state": {"method": "r²SCAN+rVV10", "program": "dft", "energy_above_hull_meV_per_atom": 1, "band_gap_eV": 1.39, "magnetic_order": "none"}, "notes_on_the_results": {"notes": ["The gap with spin–orbit coupling is HSE06's, less the 0.02 eV that the coupling takes from the gap in r²SCAN on this structure."]}, "run_times": {"this_property": ["HSE06 single point (8 atoms, 64 k-points): 16 s on 16 vCPUs (Intel Xeon).", "r²SCAN single point, 2 runs (8 atoms): 8 s (150 k-points) and 14 s (36 k-points) on 4 vCPUs.", "r²SCAN single point with band energies, 2 runs (8 atoms, 36 k-points): 11 s (bands at 100 k-points) and 11 s (bands at 5 k-points) on 4 vCPUs.", "r²SCAN+SOC single point with band energies (8 atoms, 36 k-points, with a search for the band edges over many further k-points): 9 s on 16 vCPUs (Intel Xeon).", "Together these used 9.6 vCPU-minutes.", "Of these, the runs added for a study of the band edges with spin–orbit coupling (methods run: r²SCAN, r²SCAN+SOC) used 5.3 vCPU-minutes.", "A calculation may also rest on runs that weren't added for it."]}}